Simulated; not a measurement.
{"formula": "(BBrCl2)(BCl3)", "space_group": "Pm", "property": "refractive index and optical absorption", "method": {"name": "r²SCAN+rVV10 by independent particles, moved to HSE06's gap, without excitons, local fields, phonons or spin–orbit coupling", "program": "dft", "known_error": "In our tests on three crystals of molecules or rare-gas atoms the refractive index was 6 to 9% too high, partly because their relaxed cells are denser than the measured ones."}, "notes": ["Local fields, which are strong in a molecule or a molecular ion, would lower the index most along its bonds, and can halve the birefringence.", "The onsets rest on HSE06's gap, which is too narrow in such crystals, and leave out excitons, which lower a real edge and so take back much of that error, or reverse it. In our two tests, that gap lay 0.3 and 0.4 eV above the measured edge of absorption.", "Coordinates of k are in the reciprocal axes of the conventional cell.", "The remaining notes are on the crystal's structure and ground state.", "In a crystal of molecules, the gap in r²SCAN+rVV10 was typically 35 to 45% narrower than by G₀W₀ in our tests."], "structure": {"cell": {"a": 6.066, "b": 6.432, "c": 6.082, "beta": 119.51}, "sites": [["B", "1a", 0, 0, 0], ["B", "1b", 0.3353, 0.5, 0.6761], ["Br", "1a", 0.319, 0, 0.302], ["Cl", "1a", -0.0111, 0, 0.7088], ["Cl", "1a", 0.7227, 0, 0.0177], ["Cl", "1b", 0.0415, 0.5, 0.4018], ["Cl", "1b", 0.3526, 0.5, 0.9704], ["Cl", "1b", 0.6127, 0.5, 0.6572]], "relaxed_in": "r²SCAN+rVV10", "starting_structure": "a calculated one from the Open Quantum Materials Database"}, "values": {"refractive_index_at_long_wavelengths": 1.68, "electronic_permittivity": 2.84, "refractive_index_at_589_nm": 1.71, "refractive_index_at_589_nm_by_polarisation": {"along b": 1.56, "at 29° from c": 1.76, "at 58° from a": 1.79}, "birefringence_at_long_wavelengths": 0.21, "birefringence_at_589_nm": 0.228, "abbe_number": 41, "onset_of_direct_absorption_at_1_per_μm_eV": 5.76, "onset_above_band_gap_eV": 0.39, "onset_of_direct_absorption_at_10_per_μm_eV": 6.05, "direct_absorption_at_589_nm_per_μm": 0, "efficiency_of_an_ideal_solar_cell_0.5_μm_thick_by_direct_absorption_percent": 0.0}, "ground_state": {"method": "r²SCAN+rVV10", "program": "dft", "energy_above_hull_meV_per_atom": 2, "magnetic_order": "none"}, "notes_on_the_results": {"notes": ["Every transition is moved up by 0.88 eV, which makes the least direct gap 5.73 eV, as in HSE06. The band gap in HSE06 is 5.37 eV, and without phonons nothing is absorbed between the two.", "The transition across r²SCAN+rVV10's least direct gap, at a point near k = (0.16, 0.25, 0.28), is weak: its Kane energy 2|p|²/m is 0.02 eV, as a mean over polarisations. The first transition at that point whose mean Kane energy is 1 eV or more lies 1.26 eV higher.", "Some polarisation reaches 1 per μm at 5.74 eV, and at 5.83 eV all of them do, a spread of 0.09 eV. The first polarisation lies along b and the last nearly perpendicular to the bc plane, 90° apart.", "Up to 13 eV, the mean ε₂, smoothed by 0.1 eV, has peaks of 2.3 at 6.4 eV, 3.2 at 7.1 eV, 3.9 at 10.9 eV and 6.0 at 12.1 eV."]}, "run_times": {"this_property": ["HSE06 single point with band energies (8 atoms, 3×3×3 k-mesh, bands at 10 k-points): 14 s on 16 vCPUs (Intel Xeon).", "r²SCAN+rVV10 single point with independent-particle optics (8 atoms, 90 k-points, 62 bands, k·p interpolation between the k-points): 63 s on 4 vCPUs (Intel Xeon).", "r²SCAN+rVV10 single point with independent-particle optics (8 atoms, 90 k-points, 1 k-point for the optics, 22 empty bands): 47 s on 4 vCPUs (Intel Xeon).", "Together these used 11 vCPU-minutes."]}}